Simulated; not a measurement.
{"formula": "Rh3IrPt4", "space_group": "C2/m", "property": "band gap", "method": {"name": "HSE06, without phonons or spin–orbit coupling", "program": "dft", "known_error": "In our tests HSE06 closed several narrow gaps, of up to 0.3 eV, and an optical one of 0.75 eV. A zero can also be false where the real crystal has a lower symmetry."}, "structure": {"cell": {"a": 17.903, "b": 2.746, "c": 4.76, "beta": 95.09}, "sites": [["Rh", "2a", 0, 0, 0], ["Rh", "4i", 0.2507, 0, 0.75], ["Ir", "2d", 0, 0.5, 0.5], ["Pt", "4i", 0.1247, 0, 0.3753], ["Pt", "4i", 0.3745, 0, 0.1256]], "relaxed_in": "r²SCAN", "starting_structure": "a calculated one from the Alexandria database"}, "values": {"band_gap_eV": 0.0, "band_gap_with_spin_orbit_eV": null}, "ground_state": {"method": "r²SCAN", "program": "dft", "energy_above_hull_meV_per_atom": 57, "band_gap_eV": 0.0, "band_gap_with_spin_orbit_eV": 0.0, "magnetic_order": "none"}, "notes_on_the_results": {"notes": ["HSE06 with spin–orbit coupling wasn't run, since so plain a metal would have no gap with it either."]}, "run_times": {"this_property": ["HSE06 single point with band energies (8 atoms, 196 k-points, bands at 13 k-points): 39 s on 16 vCPUs (AMD EPYC)."]}}